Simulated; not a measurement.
{"material": "amorphous Fe₆₀Co₂₀B₂₀", "nominal_atomic_percent": {"B": 20, "Co": 20, "Fe": 60}, "how_its_cells_were_made": "The learned potential PET-OMat-S 1.0 cooled 4 melts of about 100 atoms (starting temperature 2600 to 2900 K) at 72 to 78 K/ps, with its pressure corrected to DFT's, to 45% of their starting temperature, and then to 300 K in a few ps. VASP, in r²SCAN at one k-point, with collinear spin from a ferromagnetic start, then relaxed each glass's atoms and volume at 0 K. So fast a quench leaves more disorder than a real glass has, and the composition may really crystallise or unmix.", "cell": "Number 3 of 4. One cell's values scatter about the glass's.", "atoms_in_the_cell": {"B": 20, "Co": 20, "Fe": 60}, "structure": {"method": "A learned potential's quench, relaxed in r²SCAN by VASP.", "cubic_cell_side_angstrom": 10.154, "positions_angstrom": {"B": [[9.31, 0.27, 2.7], [0.38, 6.38, 7.17], [4.12, 0.69, 1.34], [7.45, 5.0, 6.07], [6.93, 4.42, 4.51], [2.63, 5.94, 9.02], [6.58, 9.95, 9.61], [0.81, 7.34, 4.19], [4.56, 4.64, 1.41], [1.94, 1.04, 4.44], [5.09, 1.84, 4.36], [3.86, 7.71, 1.59], [0.72, 6.36, 1.4], [7.59, 2.62, 1.43], [1.68, 2.5, 1.91], [0.28, 8.95, 8.99], [6.68, 2.72, 4.18], [5.74, 6.64, 8.8], [9.27, 5.68, 1.09], [5.32, 10.04, 6.65]], "Co": [[9.1, 5.05, 7.24], [9.67, 6.16, 3.11], [0.22, 9.23, 6.98], [1.78, 5.75, 3.43], [6.6, 0.91, 7.9], [9.57, 7.68, 0.4], [2.05, 1.36, 0.33], [6.23, 5.3, 2.76], [4.19, 4.08, 6.91], [9.19, 7.43, 8.16], [5.7, 8.72, 8.1], [2.26, 4.04, 10.02], [7.82, 1.51, 3.05], [1.53, 9.17, 4.73], [9.7, 8.53, 3.0], [3.04, 5.26, 5.23], [2.71, 9.27, 0.68], [2.16, 9.88, 8.64], [9.79, 0.67, 4.71], [7.73, 9.21, 3.96]], "Fe": [[4.0, 2.71, 0.58], [4.08, 6.06, 2.99], [5.43, 6.48, 0.82], [0.66, 2.85, 3.81], [3.91, 7.7, 9.43], [3.58, 7.69, 4.66], [5.61, 2.83, 2.41], [7.88, 5.81, 9.47], [1.25, 0.45, 2.65], [3.91, 0.24, 4.99], [4.32, 0.44, 9.19], [8.76, 3.88, 0.33], [0.44, 5.68, 9.43], [7.67, 6.52, 4.4], [0.41, 2.91, 6.61], [4.12, 6.58, 7.23], [5.25, 9.14, 0.89], [1.79, 7.13, 6.02], [5.72, 7.9, 3.03], [5.39, 2.75, 8.66], [8.38, 4.14, 2.79], [4.35, 4.95, 9.32], [9.45, 7.53, 5.58], [2.72, 6.12, 0.91], [3.39, 8.96, 6.9], [2.56, 2.91, 5.39], [0.23, 5.13, 5.2], [8.02, 3.22, 8.04], [7.12, 6.94, 7.09], [1.73, 7.9, 2.36], [6.38, 4.05, 0.37], [8.47, 9.53, 8.86], [8.23, 1.52, 9.78], [0.09, 9.84, 0.73], [9.75, 2.02, 1.55], [5.72, 0.31, 2.99], [6.37, 3.13, 6.22], [7.84, 9.15, 6.46], [0.28, 3.29, 9.04], [8.59, 3.05, 5.13], [6.27, 4.9, 7.82], [3.34, 1.7, 3.01], [2.57, 2.41, 8.25], [7.75, 6.96, 1.89], [5.5, 5.95, 5.25], [4.75, 3.82, 4.44], [1.76, 0.8, 6.48], [2.98, 3.97, 2.62], [8.84, 1.18, 6.91], [1.86, 4.87, 7.41], [0.68, 4.3, 1.58], [1.65, 7.55, 8.38], [6.7, 0.82, 5.28], [5.72, 8.41, 5.45], [0.26, 1.0, 8.72], [7.01, 7.91, 9.89], [4.43, 1.73, 6.69], [3.56, 9.4, 2.87], [7.79, 9.63, 1.37], [6.07, 1.38, 0.64]]}}, "density": {"method": "The volume that VASP's r²SCAN gave after the learned potential's quench.", "known_error": "Against 31 measured amorphous metals it was 3% high on average, and its root-mean-square error in a change was 9%.", "g_per_cm3": 7.53}}